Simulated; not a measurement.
{"film": "amorphous In–Zn oxide (In:Zn = 2:1)", "defect": "one added H", "method": "Plane-wave PAW DFT in VASP 6.6.1, with the potentials In_d, Ga_d_GW, Zn, O and H, at 450 eV, in a periodic amorphous cell of about 72 metal atoms, made self-consistent at the one k-point (¼, ¼, ¼). Each run begins with a rough one in PBEsol, which in a charged cell gives a BRMIX warning, as it starts from neutral atoms. Every run is a single point at a structure that r²SCAN relaxed in our DFT code, in a cell that a learned potential had quenched. A defect's structure is a minimum from a search about one site. It needn't be the lowest there, nor its charge the stable one. The cell has one defect for about 100 O, and a uniform background cancels any charge. Its O are matched to the perfect film's by the least movement, which also names any vacant site, and a distance from the defect is from the nearest of that site and its H. r²SCAN and LAK are meta-GGAs, and HSE06 is a screened hybrid. A quadrupole coupling, as NMR sees it, is C_Q = eQV_zz/h, where V_zz is the largest principal value in size of the electric field gradient at the nucleus, with the atoms at rest and no spin. η is that tensor's asymmetry, from 0 to 1, and near 1 the sign of C_Q means little. Q is 2.85783 for ²H, −25.58 for ¹⁷O, 772 for ¹¹⁵In, 107 for ⁷¹Ga and 122 for ⁶⁷Zn, in mb (Pyykkö, Mol. Phys. 116, 1328, 2018), the last good to 8%. The cores are frozen, so their polarisation is left out. The atoms described are any H, any hydroxyl's O, the nearest metal to any H on metal and, where electrons are trapped, the nearby metal or pair of metals whose spheres gain most s electrons in r²SCAN. Beside an H, those must also match the metals that hold the electrons in our DFT code. If that leaves no O or no metal, the most changed one is added, which is that within 4 Å whose 1s level the defect moves most, up or down. In, Ga and Zn count as bonded to O within 2.65, 2.35 and 2.5 Å, and to H within 2.45, 2.2 and 2.25, and H to O within 1.3.", "film's_making": "The film is modelled by 8 cubic, periodic and stoichiometric cells of 168 atoms, with no surface and no hydrogen of their own. A learned potential cooled each from a melt, at 30 K/ps from 1,900 to 700 K, at no pressure. Most compositions were cooled more slowly, but those like this one then tend to crystallise. r²SCAN relaxed the cells to zero pressure, though a cube keeps a shear stress of about 1 GPa, and aged them: it put a vacancy (neutral, and +2) or a proton at each O, or a hydride beside each metal atom, relaxed, undid that and relaxed again, and kept any form that was over 0.04 eV lower with no O–O or metal–metal bond. A wider search can still find lower ones. A sputtered or ALD film isn't made so, and its structure may differ.", "known_errors": "Against PySCF's r²SCAN with all electrons in 11 small molecules, the gradients at In, Ga and Zn were on average 10 to 12% too small with the usual potentials, and 2 to 4% with semicore ones, which free the next s and p shells. With either they were about 4% too small at O, and 3% too large at H. In four cells of amorphous InGaZnO₄, semicore potentials raised In's by 10%, Ga's by 9% and Zn's by 4%. No value here is corrected for that. In five defects' cells with the usual potentials, a cutoff of 600 eV or four k-points moved an element's in r²SCAN by under 1% on average. No larger cell was tried, and no second code has repeated a film.", "lab_check": "Against seven measured couplings of Zn, Ga and O in crystalline oxides and hydroxides, r²SCAN's median miss was 20%, which misses our bar of 15%, LAK's 20% and HSE06's 18%. r²SCAN's were 20 to 26% too small at three Ga, 43% at the one Zn, and up to 17% too large at three O. With semicore potentials, which we tried afterwards, its median miss was 18%. We found none at In or H, or in a film.", "series": "Quadrupole couplings: added H atoms in amorphous In–Zn oxide (In:Zn = 2:1)", "cell": {"name": "cell 5, site 96, from a search of the whole cell", "atoms_with_no_defect": "In48 Zn24 O96", "side_Å": 12.98, "film's_density_g/cm³": 6.48}, "charge": "−1", "hydrogen_is": "a hydroxyl", "atoms_within_4_Å_of_the_defect_or_described_below,_by_their_numbers_in_this_cell,_xyz_in_Å": "H 168: 0.00 0.00 0.00; O 100: 0.22 -0.36 0.89; O 82: -0.64 1.10 -1.26; O 96: -1.61 -1.71 -0.64; Zn 58: -1.24 2.13 0.26; In 24: -1.84 -0.95 1.50; In 33: 1.59 1.09 1.74; Zn 49: 1.12 1.42 -2.00; O 163: 2.02 2.01 -0.15; In 32: -1.92 -0.24 -2.16; In 43: 0.32 -2.90 -0.11; O 161: -2.56 1.04 1.27; O 90: -0.05 2.59 1.93; O 106: 1.55 -2.25 -1.75; O 111: -0.81 -2.88 1.72; O 74: 3.34 0.04 1.25; O 108: 1.87 -2.83 1.42; O 120: 1.34 -0.21 3.50; In 39: 0.73 -2.19 3.02; Zn 70: 2.80 -0.81 -2.56; In 2: 3.78 0.83 -0.76", "about_this_form": ["Unlike most, this form came from a search of the whole cell, and its H lies within 3.5 Å of the site.", "In r²SCAN this form's highest filled level lies over the conduction edge or within 0.3 eV of it, so in a larger cell the band may take its electrons.", "Its H is bonded as at charge +1, and metals nearby trap the two further electrons. Except in Ga-rich films with no In, such forms nearly always lie over their site's form at +1 in HSE06, even with the Fermi level at the conduction edge.", "The film doesn't go back once this defect is undone, so its changes include a lasting rearrangement."], "nuclei": [{"nucleus": "²H of atom 168", "is": "a hydroxyl's H", "neighbours_(and_how_many_O_each_metal_has)": "nearest O at 0.986 and 1.79 Å; its O has In at 2.17 Å (6 O), In at 2.23 Å (6 O)", "C_Q_MHz": {"r²SCAN": 0.228, "LAK": 0.227, "HSE06": 0.23}, "η": {"r²SCAN": 0.05, "LAK": 0.05, "HSE06": 0.04}}, {"nucleus": "¹⁷O of atom 100", "is": "a hydroxyl's O", "neighbours_(and_how_many_O_each_metal_has)": "In at 2.17 Å (6 O), In at 2.23 Å (6 O); H at 0.986 Å", "from_the_defect_Å": 0.99, "in_the_perfect_film": "In at 2.07 Å (5 O), In at 2.19 Å (6 O), In at 2.29 Å (6 O), In at 2.40 Å (6 O)", "moved_from_there_Å": 0.45, "in_the_perfect_film_in_r²SCAN": {"C_Q_MHz": -3.6, "η": 0.88}, "C_Q_MHz": {"r²SCAN": -5.02, "LAK": -5.35, "HSE06": -5.0}, "η": {"r²SCAN": 0.67, "LAK": 0.56, "HSE06": 0.73}}, {"nucleus": "¹¹⁵In of atom 2", "is": "a metal with a share of the trapped electrons", "neighbours": "O at 2.19, 2.20, 2.21 and 2.21 Å; nearest metal Zn at 2.62 Å", "from_the_defect_Å": 3.95, "in_the_perfect_film": "O at 2.05, 2.14, 2.15, 2.22, 2.23 and 2.52 Å; nearest metal In at 3.06 Å", "moved_from_there_Å": 0.69, "s_electrons_gained_in_r²SCAN": 0.13, "in_the_perfect_film_in_r²SCAN": {"C_Q_MHz": -185, "η": 0.79}, "C_Q_MHz": {"r²SCAN": -99, "LAK": -111, "HSE06": -113}, "η": {"r²SCAN": 0.31, "LAK": 0.24, "HSE06": 0.29}}, {"nucleus": "⁶⁷Zn of atom 70", "is": "a metal with a share of the trapped electrons", "neighbours": "O at 1.96, 1.98 and 2.07 Å; nearest metal In at 2.62 Å", "from_the_defect_Å": 3.88, "in_the_perfect_film": "O at 1.89, 1.92, 1.97 and 2.01 Å; nearest metal Zn at 3.00 Å", "moved_from_there_Å": 0.3, "s_electrons_gained_in_r²SCAN": 0.06, "in_the_perfect_film_in_r²SCAN": {"C_Q_MHz": 21.4, "η": 0.18}, "C_Q_MHz": {"r²SCAN": -15.3, "LAK": -15.3, "HSE06": 15.7}, "η": {"r²SCAN": 0.86, "LAK": 0.98, "HSE06": 0.99}}], "other_atoms_within_4_Å": {"columns": "the atom (and its neighbours), its distance from the defect in Å, C_Q in MHz in the perfect film in r²SCAN, the same here in r²SCAN, LAK and HSE06, and η here in r²SCAN", "rows": ["O 82 (InZn2) 1.79 5.91 4.82 4.52 4.99 0.31", "O 96 (In4) 2.43 1.45 -1.74 -1.64 -1.88 0.93", "Zn 58 (4 O) 2.47 28.0 19.0 19.3 19.4 0.85", "In 24 (6 O) 2.56 143 -125 -124 -133 0.80", "In 33 (6 O, was 5 O) 2.60 -202 -51 -52 -55 0.64", "Zn 49 (4 O) 2.69 17.8 22.8 23.0 23.0 0.14", "O 163 (In3Zn) 2.85 1.26 -2.93 -2.78 -3.02 0.61", "In 32 (5 O) 2.90 115 64 64 68 0.87", "In 43 (5 O, was 6 O) 2.92 -189 271 268 285 0.59", "O 161 (In2Zn2, was InZn2) 3.04 3.94 1.92 1.77 2.13 0.35", "O 90 (In2Zn2, was In3Zn) 3.22 2.78 2.52 2.29 2.76 0.87", "O 106 (In3Zn) 3.24 -1.84 1.83 1.68 1.91 0.34", "O 111 (In4) 3.45 -2.07 -1.45 -1.36 -1.53 0.92", "O 74 (In3Zn) 3.57 1.74 1.13 1.06 1.27 0.52", "O 108 (In2Zn, was In3Zn) 3.68 1.16 4.09 3.79 4.31 0.23", "O 120 (In3Zn) 3.75 -1.53 -1.81 -1.77 -1.87 0.61", "In 39 (5 O, was 6 O) 3.80 116 182 180 193 0.58"]}, "run_times": ["r²SCAN ground state, with core levels and field gradients, in VASP, 2 runs (168 to 169 atoms): 701 to 785 s each on 16 vCPUs (AMD EPYC, Intel Xeon).", "LAK ground state, with core levels and field gradients, in VASP (169 atoms): 670 s on 16 vCPUs (Intel Xeon).", "HSE06 ground state, with core levels and field gradients, in VASP (169 atoms): 2,081 s on 16 vCPUs (Intel Xeon)."]}